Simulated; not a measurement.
{"formula": "PdGe", "space_group": "Pnma", "property": "relaxed structure and ground state", "method": {"name": "vdW-DF2", "program": "VASP 6.6.1", "in_general": "The crystal is relaxed with density functional theory in VASP, a plane-wave PAW code, using vdW-DF2, a nonlocal van der Waals functional, with spin. DFT starts from a learned potential's guess (PET-MAD or PET-OMat) where that lies near the starting structure, and from the starting structure too where the guess goes far. A few collinear magnetic orders are tried wherever a moment survives, and the relaxation keeps the starting symmetry unless such an order lowers it. All this is at 0 K, for perfectly ordered crystals, without zero-point energy, spin–orbit coupling or a Hubbard U. VASP gives the energies, forces and stresses, and our own optimiser moves the atoms and the cell, with the stress corrected for the finite cutoff."}, "structure": {"cell": {"a": 6.108, "b": 3.74, "c": 6.595}, "sites": [["Pd", "4c", -0.0023, 0.25, 0.1963], ["Ge", "4c", 0.1963, 0.25, 0.581]], "relaxed_in": "vdW-DF2", "starting_structure": "a measured one from the Crystallography Open Database", "before_relaxation": {"space_group": "Pnma", "cell": {"a": 5.782, "b": 3.481, "c": 6.259}, "sites": [["Pd", "4c", 0.005, 0.25, 0.188], ["Ge", "4c", 0.19, 0.25, 0.575]]}}, "values": {"volume_Å3_per_atom": 18.83, "density_g_per_cm3": 7.89, "formation_energy_eV_per_atom": -0.284, "band_gap_eV": 0.0, "magnetic_order": "none"}, "measured": ["Measured at an unlisted temperature: a = 5.782 Å, b = 3.481 Å and c = 6.259 Å (Zeitschrift für Metallkunde 41, 358, 1950; COD 1541126). The relaxed volume is 19.6% larger. In the measured cell, the relaxed fractional coordinates put every atom within 0.07 Å of its measured place."], "notes_on_the_results": {"notes": ["Relaxed PdGe: space group Pnma, 8 atoms in the primitive cell, 18.83 Å³ per atom, 7.89 g/cm³", "Neighbours: Pd has 6 Ge at 2.59 to 2.81 Å and 4 Pd (2 at 3.14 and 2 at 3.19 Å). Ge has 6 Pd at 2.59 to 2.81 Å. The shortest Ge–Ge distance is 3.22 Å.", "Formation energy: −0.284 eV per atom, from fcc Pd (space group Fm-3m, ferromagnetic in vdW-DF2, unlike the real metal) and Ge (space group Fd-3m).", "Magnetism: no moments. No lower state came from starting with parallel spins.", "Band gap (vdW-DF2): none, so it is a metal. The density of states at the Fermi level, averaged over about 0.1 eV, is 0.36 per eV per atom."]}, "run_times": {"this_calculation": ["VASP, vdW-DF2 single point, 4 runs (8 atoms): from 54 s (160 k-points, light settings) to 2.2 min (320 k-points) on 16 vCPUs, summing to 6.5 min.", "The learned potential PET-OMat, finite-difference Hessian to precondition DFT's relaxation, 2 runs (8 atoms): 9 to 10 s each on 4 vCPUs (Intel Xeon).", "VASP, vdW-DF2 relaxation, 2 runs (8 atoms): 5.8 min (144 k-points, 5 steps) and 6.2 min (320 k-points, 4 steps) on 16 vCPUs (AMD EPYC).", "VASP, vdW-DF2 single point with band energies (8 atoms, 320 k-points, bands at 160 k-points): 3.7 min on 16 vCPUs (Intel Xeon).", "Together these used 5.9 vCPU-hours."]}}